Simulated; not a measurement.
{"material": "amorphous Hf₄₈Ti₂₂Al₁₅La₁₅ oxide", "family": "amorphous high-κ oxides", "design": {"base": "Hf", "second": "La", "second_percent": 15, "third": "Ti", "third_percent": 22, "fourth": "Al", "fourth_percent": 15, "nitrogen": 0}, "nominal_atomic_percent": {"Al": 5.26, "Hf": 16.84, "La": 5.26, "O": 64.91, "Ti": 7.72}, "method": "The learned potential PET-MAD-S 1.6 cooled 6 melts of about 101 atoms (starting temperature 4200 to 4500 K) at 92 to 99 K/ps, with its pressure corrected to DFT's, to 45% of their starting temperature, and then to 300 K in a few ps. r²SCAN+rVV10 then relaxed each glass's atoms and volume at 0 K. Springs kept the hot anions from pairing. So fast a quench leaves more disorder than a real glass has, and the composition may really crystallise or unmix. VASP then calculated the cells in r²SCAN+rVV10 at one k-point, without spin. A cell counts as relaxed if no force is over 0.15 eV/Å. A learned potential proposes how the ions follow a strain or a field, and directions in which it slides are pinned. That can leave one cell's modulus a fifth too high. The moduli are Voigt's averages, an upper bound. Neighbours are counted within 1.32 times the cation's usual distance to its three nearest anions, and their means are over the cations. The mean bond length averages each kind of bond's median. The formation energy is from the elements' crystals and molecules, whose runs had their own cutoff and k-meshes, with no correction. The electrons' responses are plain r²SCAN's. The spectrum is of independent electrons on a finer mesh, with the empty bands raised by HSE06's shift. Tauc's line is fitted where α is 30,000 to 200,000 per cm, and no gap is given where it ends well below the cells' lowest transitions. The index is at 633 nm, from ε∞ in a finite field, with that spectrum's dispersion.", "check_against_measurements": {"summary": "Against measurements on dense films and bulk glasses of oxides and oxynitrides, this method's mean error, and its root-mean-square error in a change, were: density 1% low and 5% (45 cases); Young's modulus 18% low and 21% (29 cases); index 1% high and 3% (34 cases); dielectric constant κ 3% low and 37% (76 cases); Tauc gap 13% low and 23% (31 cases, and 1 with no value). Over amorphous materials of all sorts, they were 1% high and 2% for 50 bond lengths, and 1% high and 13% for 53 coordination numbers. No formation energy or thermal conductivity was compared.", "properties": {"density": {"bar": "met", "least_change_taken_as_resolved": "12%"}, "Young's modulus": {"bar": "missed, with an error in a change of 21% (23% among films), against a bar of 11% and 64% for predicting no change", "least_change_taken_as_resolved": "26%"}, "refractive index": {"bar": "missed, with an error in a change of 4.1% among films, against a bar of 3.5% and 19% for predicting no change", "least_change_taken_as_resolved": "7%"}, "dielectric constant κ": {"bar": "missed, with an error in a change of 37% (45% among films), against a bar of 15% and 90% for predicting no change", "least_change_taken_as_resolved": "57%"}, "Tauc gap": {"bar": "missed, with an error in a change of 23%, against a bar of 9% and 39% for predicting no change", "least_change_taken_as_resolved": "26%"}, "mean bond length": {"bar": "missed, with an error in a change of 2.7% among films, against a bar of 2% and 22% for predicting no change", "least_change_taken_as_resolved": "4%"}, "mean coordination number": {"bar": "missed, with an error in a change of 13% (15% among films), against a bar of 10% and 69% for predicting no change", "least_change_taken_as_resolved": "17%"}}}, "density_g_per_cm3": {"mean": 7.063, "standard_error": 0.047, "cells": 6}, "youngs_modulus_gpa": {"mean": 122.776, "standard_error": 3.241, "cells": 6}, "refractive_index": {"mean": 2.09, "standard_error": 0.014, "cells": 4}, "static_dielectric_constant": {"mean": 19.514, "standard_error": 0.733, "cells": 4}, "tauc_gap_ev": {"mean": 4.483, "standard_error": 0.026, "cells": 4}, "mean_coordination": {"mean": 6.113, "standard_error": 0.048, "cells": 6}, "mean_bond_length_angstrom": {"mean": 2.117, "standard_error": 0.005, "cells": 6}, "formation_energy_ev_per_atom": {"mean": -3.599, "standard_error": 0.006, "cells": 6}, "reuss_lower_bound_on_youngs_modulus_gpa": 108.647, "neighbours": {"Al": {"O": {"number": 4.75, "median_distance_angstrom": 1.814}}, "Hf": {"O": {"number": 6.402, "median_distance_angstrom": 2.109}}, "La": {"O": {"number": 7.719, "median_distance_angstrom": 2.515}}, "O": {"Al": {"number": 0.388, "median_distance_angstrom": 1.814}, "Hf": {"number": 1.666, "median_distance_angstrom": 2.109}, "La": {"number": 0.63, "median_distance_angstrom": 2.515}, "Ti": {"number": 0.622, "median_distance_angstrom": 1.923}}, "Ti": {"O": {"number": 5.304, "median_distance_angstrom": 1.923}}}, "spectrum": {"note": "Near and below the gap it includes the defect states that so fast a quench leaves.", "photon_energy_ev": [3.5, 4.0, 4.5, 5.0, 5.5, 6.0, 6.5, 7.0, 7.5], "epsilon_2": [0.0, 0.0, 0.027, 0.341, 1.222, 2.056, 2.548, 3.192, 3.93]}, "notes_on_the_results": {"remarks": ["HSE06's highest filled and lowest empty levels at Γ, which may be a defect's, lie 4.56, 4.61, 4.21, 4.16 eV apart in the cells. It puts the six levels on each side of the gap 1.24 eV further apart, on average, than r²SCAN does.", "Tauc's line is fitted to the cells' mean r²SCAN spectrum of independent electrons, raised by that much, where α is 30,000 to 200,000 cm⁻¹. α first reaches 10,000 cm⁻¹ at 4.75 eV and 100,000 cm⁻¹ at 5.40 eV.", "The cells' own indices are 2.114, 2.108, 2.050, 2.086, and those cells' mean density is 7.082 g/cm³."]}, "run_times": ["melt and quench on the learned potential PET-MAD-S 1.6 (with VASP's single points, to correct its pressure), 6 runs (100 to 102 atoms): 7,456 to 8,386 s each on 4 vCPUs (AMD EPYC).", "r²SCAN+rVV10 relaxation in VASP, 6 runs (100 to 102 atoms): 402 to 1,890 s each on 16 vCPUs (AMD EPYC, Intel Xeon).", "r²SCAN response to a field in VASP, 4 runs (100 to 102 atoms): 2,448 to 4,290 s each on 16 vCPUs (AMD EPYC).", "r²SCAN+rVV10 force constants in VASP, 4 runs (100 to 102 atoms): 914 to 1,208 s each on 16 vCPUs (AMD EPYC).", "r²SCAN+rVV10 elastic constants in VASP, 6 runs (100 to 102 atoms): 1,167 to 3,709 s each on 16 vCPUs (AMD EPYC, Intel Xeon).", "HSE06 levels in VASP, 4 runs (100 to 102 atoms): 243 to 619 s each on 16 vCPUs (AMD EPYC).", "r²SCAN optical spectrum in VASP, 4 runs (100 to 102 atoms): 1,079 to 1,253 s each on 16 vCPUs (AMD EPYC).", "r²SCAN response to a field in VASP (again, by damped steps, as the Born charges had missed their sum rule) (100 atoms): 2,214 s on 16 vCPUs (AMD EPYC)."]}